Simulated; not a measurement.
{"formula": "Cu2O(SeO3)", "space_group": "P2_1/c", "property": "orbital make-up of the electronic states", "method": {"name": "r²SCAN, with Löwdin's projections of the states", "program": "our DFT code", "known_error": "In our tests on 61 crystals, our DFT code and VASP agreed within 0.05 eV on a centre and 1 point on a share nine times in ten, but another choice of orbitals often changes a share by 10 to 60% of itself, and typically moves a centre by 0.1 eV, or by 0.3 for an early metal's d and 0.7 for a metal's p."}, "notes": ["Our DFT code projects the states on free atoms' orbitals, made orthogonal by Löwdin's method, and our own script averages over energy, so counts and shares are approximate.", "A shell's centre is the mean energy of the middle 80% of its filled states, over all its element's atoms, and its marks are the means around their 10% and 90% points. Its count includes its share of the bonds, so a formally empty shell has one too.", "What a shell has below the lowest energy that is counted, as in the 2s bands of N, O and F, is left out, so its count can be short.", "Energies are from the valence-band top, and states are counted down to −12 eV. A shell may have gaps between its marks, so its centre is a mean and needn't be a level. Weight in a distant band can pull a mark far out, and the centre too.", "The shares of the highest filled and the lowest empty state are means over any states that are degenerate with them. Those within 0.3 eV can differ, since a flatter band nearby can outweigh that state.", "The rest of the states lies in shells that aren't named, such as most elements' outer s, or in no orbital, as between the atoms. Most metals' empty p shells aren't projected on, so their neighbours' counts and shares take in part of that weight.", "These states are calculated without spin–orbit coupling, which would split Se 4p.", "The remaining notes are on the crystal's structure and ground state.", "r²SCAN can choose the wrong magnetic order, or give one to a crystal that really has none."], "caution": "The crystal's structure or ground state is in some doubt; see the notes after the results.", "structure": {"cell": {"a": 6.98, "b": 5.97, "c": 10.757, "beta": 128.04}, "sites": [["Cu", "2a", 0, 0, 0], ["Cu", "2b", 0.5, 0, 0], ["Cu", "4e", 0.0063, 0.2039, 0.2582], ["Se", "4e", 0.3334, 0.5769, 0.0972], ["O", "4e", 0.0884, 0.5626, 0.8974], ["O", "4e", 0.1526, 0.0331, 0.8996], ["O", "4e", 0.2357, 0.7162, 0.6551], ["O", "4e", 0.4534, 0.2142, 0.4022]], "relaxed_in": "r²SCAN", "starting_structure": "a calculated one from the Materials Project"}, "values": {"filled_shells": {"Cu 3d": {"electrons_per_atom": 9.2, "centre_eV": -2.28, "lower_mark_eV": -4.7, "upper_mark_eV": -0.9}, "Se 4p": {"electrons_per_atom": 2.1, "centre_eV": -5.76, "lower_mark_eV": -7.5, "upper_mark_eV": -2.1}, "O 2p": {"electrons_per_atom": 4.9, "centre_eV": -3.93, "lower_mark_eV": -7.1, "upper_mark_eV": -1.1}}, "shares_within_0.3_eV_of_the_valence_band_top_percent": {"O 2p": 50, "Cu 3d": 42, "Se 4p": 2, "the rest": 6}, "shares_within_0.3_eV_of_the_conduction_band_bottom_percent": {"Cu 3d": 60, "O 2p": 30, "Se 4p": 3, "the rest": 7}, "shares_of_the_highest_filled_state_percent": {"O 2p": 50, "Cu 3d": 42, "Se 4p": 2, "the rest": 6}, "shares_of_the_lowest_empty_state_percent": {"Cu 3d": 61, "O 2p": 25, "Se 4p": 6, "the rest": 8}}, "ground_state": {"method": "r²SCAN", "program": "our DFT code", "energy_above_hull_meV_per_atom": 0, "magnetic_order": "antiferromagnetic"}, "notes_on_the_results": {"notes": ["The remaining notes are on the crystal's structure and ground state.", "Without a U, the gap in r²SCAN of a compound with moments on an open d shell can be several times too narrow."]}, "run_times": {"this_property": ["Our DFT code, r²SCAN single point with density of states (28 atoms, 60 k-points, 560-point k-mesh for the density of states, spin-polarised): 9.0 min on 16 vCPUs (AMD EPYC)."]}}